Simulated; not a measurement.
{"formula": "RbSc(SeO3)(SeO4)", "space_group": "R-3m", "property": "spin–orbit splittings at the band edges", "method": {"name": "r²SCAN with spin–orbit coupling", "program": "dft", "known_error": "In our tests on 11 semiconductors with no atom heavier than tellurium, r²SCAN's split-off energies were typically 5% under the measured ones (in Carrier and Wei, arXiv:cond-mat/0403409), while its gaps are usually too narrow, and its spin splittings have had only one test against measurement (Sakano et al., arXiv:1205.3005)."}, "notes": ["The bands, and so the gap, were made self-consistent with spin–orbit coupling, with no atom moved.", "The crystal has an inversion, which with time reversal keeps every level twofold, so no band's spins are split.", "Coordinates of k are in the reciprocal axes of the conventional cell.", "The remaining notes are on the crystal's structure and ground state.", "The gap in r²SCAN is typically 20 to 30% too narrow, by our tests."], "structure": {"cell": {"a": 5.587, "c": 40.783}, "sites": [["Rb", "3a", 0, 0, 0], ["Rb", "3b", 0, 0, 0.5], ["Sc", "6c", 0, 0, 0.0972], ["Se", "6c", 0, 0, 0.228], ["Se", "6c", 0, 0, 0.3833], ["O", "6c", 0, 0, 0.3438], ["O", "18h", 0.156, 0.844, 0.7912], ["O", "18h", 0.1597, 0.8403, 0.6024]], "relaxed_in": "r²SCAN", "starting_structure": "a guess, made by putting other elements into another crystal's structure, and relaxing or resizing it with learned potentials"}, "values": {"r²SCAN_gap_without_the_coupling_eV": 4.44, "r²SCAN_gap_with_the_coupling_eV": 4.44, "valence_top_at": "near k = (0.27, 0.27, 0.13)", "conduction_bottom_at": "Γ", "valence_spin_splitting_meV": 0, "valence_spin_splitting_coefficient_α_eV_Å": 0, "conduction_spin_splitting_meV": 0, "conduction_spin_splitting_coefficient_α_eV_Å": 0}, "ground_state": {"method": "r²SCAN", "program": "dft", "energy_above_hull_meV_per_atom": 0, "magnetic_order": "none"}, "notes_on_the_results": {"notes": ["Without the coupling, neither edge is a threefold level that lies clear of the other bands, so no split-off energy is given."]}, "run_times": {"this_property": ["r²SCAN+SOC single point with band energies (22 atoms, 32 k-points, with a search for the band edges over many further k-points): 25 s on 16 vCPUs (Intel Xeon)."]}}